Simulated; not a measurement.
{"material": "amorphous Si₂Tm₂O₇ on 4H-SiC", "family": "amorphous insulators on GaN and silicon carbide", "design": {"channel": "4H-SiC", "host": "Si", "guest": "Tm", "share": 0.5, "nitrogen": 0}, "what": "one periodic stack of amorphous Si₂Tm₂O₇ and 4H-SiC(0001), with two interfaces", "formula": "Tm18C120H24O75Si138", "method": "Quenched from the melt with the learned potential PET-MAD, and partly relaxed in r²SCAN (our DFT code) with the channel's inner planes held. The barriers use this stack's line-up, HSE06 edges for the channel, and dielectric-dependent PBE0 edges for the vibrating glass. The channel is two mirrored halves, whose backs are capped with hydrogen and face each other across a gap.", "check_against_measurements": {"summary": "Barriers for holes were compared with 18 photoemission values from three groups, mostly of simple oxides on GaN. A change of insulator within one group's values was 0.63 eV off, against 1.03 eV for predicting no change, but among the metal oxides alone it was hardly better than predicting no change. Barriers for electrons failed the same check (1.6 eV off, no better than no change), and oxynitrides, the interface's own dipole and the other properties are unchecked.", "properties": {"barrier for holes": {"bar": "missed, with an error in a change of 0.63 eV, where 0.5 was allowed and predicting no change gives 1.03", "least_change_taken_as_resolved": "0.65 eV"}}, "failed": {"barrier for electrons": "an error in a change of 1.63 eV, against a bar of 0.50 and 1.60 for predicting no change"}}, "known_limit": "Against 12 measured cases on GaN and SiC, ten of this method's conduction edges were within about 0.8 eV, as often high as low. MgO's was about 3 eV too low, and that of an oxide of Al and Ti 1.5 eV too high. So a change in the barrier for electrons between insulators was no better than predicting none. Where our DFT code holds a lanthanide's 4f shell in the core, it uses pslibrary's PAW files with an added f projector. That projector was set by agreement with VASP, so a repeat in VASP isn't wholly independent.", "caveats": ["The learned potential treated Tm as Lu. DFT has Tm with its 4f shell in the core, so the edges leave out any 4f levels.", "By our own rule, a cell is partly crystallised if its cations' strongest Bragg peak is over half a perfect crystal's. Glassy ones have 0.15 to 0.4 of it, and some lie between.", "The hybrid's gaps of these glasses can miss those of real films by about 2 eV either way. Silica's is 9.9 eV against a measured 8.9 (Afanas'ev and Stesmans, 2000), and MgO's barriers on GaN are 2.3 eV for holes and 0.1 for electrons, against a measured 1.2 and 2.8 (Supardan and colleagues, 2019)."], "against_photoemission": "This very pair wasn't compared. In the check's SiO₂ on 4H-SiC, the insulator's conduction edge over the channel's valence edge is 0.13 eV above one group's measured value, and the barrier for holes is 0.88 eV above one group's measured value. This design may miss by another amount.", "quench_ps": 13.8, "partly_crystallised": false, "strongest_bragg_peak_of_the_cations": 0.228, "barriers_ev": {"electrons": 1.22, "holes": 2.94}, "r2scan_gap_at_one_k_point_ev": 2.326, "largest_force_left_ev_angstrom": 0.18, "structure_from_learned_potential": {"lattice_angstrom": [[9.228, 5.328, 0.0], [-9.228, 5.328, 0.0], [0.0, 0.0, 44.504]], "sites_fractional": [["Si", 0.0012, 0.4952, 0.6125], ["Si", 0.1664, 0.8372, 0.6151], ["Si", 0.0008, 0.0013, 0.6147], ["Si", 0.166, 0.3381, 0.6128], ["Si", 0.3357, 0.6686, 0.619], ["Si", 0.3334, 0.1658, 0.6148], ["Si", 0.4971, 0.5008, 0.6152], ["Si", 0.6655, 0.8292, 0.6188], ["Si", 0.5062, 0.0023, 0.6164], ["Si", 0.6699, 0.3355, 0.6164], ["Si", 0.8325, 0.6665, 0.6147], ["Si", 0.8361, 0.1699, 0.6159], ["C", 0.1685, 0.6695, 0.6031], ["C", 0.3356, 0.0002, 0.6018], ["C", 0.1681, 0.1689, 0.6013], ["C", 0.3333, 0.504, 0.6011], ["C", 0.5014, 0.8328, 0.6031], ["C", 0.5, 0.3332, 0.6023], ["C", 0.6663, 0.6664, 0.6017], ["C", 0.8317, 0.9989, 0.6034], ["C", 0.6697, 0.1691, 0.6017], ["C", 0.8353, 0.501, 0.6012], ["C", 0.9999, 0.8343, 0.6009], ["C", 0.9985, 0.3304, 0.5989], ["Si", 0.1679, 0.6679, 0.5595], ["Si", 0.3339, 0.9998, 0.5591], ["Si", 0.1671, 0.1671, 0.5588], ["Si", 0.3337, 0.5016, 0.559], ["Si", 0.5003, 0.8328, 0.5602], ["Si", 0.4999, 0.3331, 0.5594], ["Si", 0.6663, 0.667, 0.5593], ["Si", 0.8322, 0.9993, 0.5599], ["Si", 0.6673, 0.1671, 0.5594], ["Si", 0.8331, 0.4998, 0.5589], ["Si", 0.9998, 0.8333, 0.5587], ["Si", 0.9991, 0.3323, 0.5577], ["C", 0.1667, 0.5, 0.5452], ["C", 0.3333, 0.8333, 0.5452], ["C", 0.1667, 1.0, 0.5452], ["C", 0.3333, 0.3333, 0.5452], ["C", 0.5, 0.6667, 0.5452], ["C", 0.5, 0.1667, 0.5452], ["C", 0.6667, 0.5, 0.5452], ["C", 0.8333, 0.8333, 0.5452], ["C", 0.6667, 1.0, 0.5452], ["C", 0.8333, 0.3333, 0.5452], ["C", 0.0, 0.6667, 0.5452], ["C", 0.0, 0.1667, 0.5452], ["Si", 0.1667, 0.5, 0.5026], ["Si", 0.3333, 0.8333, 0.5026], ["Si", 0.1667, 1.0, 0.5026], ["Si", 0.3333, 0.3333, 0.5026], ["Si", 0.5, 0.6667, 0.5026], ["Si", 0.5, 0.1667, 0.5026], ["Si", 0.6667, 0.5, 0.5026], ["Si", 0.8333, 0.8333, 0.5026], ["Si", 0.6667, 1.0, 0.5026], ["Si", 0.8333, 0.3333, 0.5026], ["Si", 0.0, 0.6667, 0.5026], ["Si", 0.0, 0.1667, 0.5026], ["C", 0.1667, 0.6667, 0.4884], ["C", 0.3333, 0.0, 0.4884], ["C", 0.1667, 0.1667, 0.4884], ["C", 0.3333, 0.5, 0.4884], ["C", 0.5, 0.8333, 0.4884], ["C", 0.5, 0.3333, 0.4884], ["C", 0.6667, 0.6667, 0.4884], ["C", 0.8333, 0.0, 0.4884], ["C", 0.6667, 0.1667, 0.4884], ["C", 0.8333, 0.5, 0.4884], ["C", 0.0, 0.8333, 0.4884], ["C", 0.0, 0.3333, 0.4884], ["Si", 0.1667, 0.6667, 0.446], ["Si", 0.3333, 0.0, 0.446], ["Si", 0.1667, 0.1667, 0.446], ["Si", 0.3333, 0.5, 0.446], ["Si", 0.5, 0.8333, 0.446], ["Si", 0.5, 0.3333, 0.446], ["Si", 0.6667, 0.6667, 0.446], ["Si", 0.8333, 0.0, 0.446], ["Si", 0.6667, 0.1667, 0.446], ["Si", 0.8333, 0.5, 0.446], ["Si", 0.0, 0.8333, 0.446], ["Si", 0.0, 0.3333, 0.446], ["C", 1.0, 0.5, 0.432], ["C", 0.1667, 0.8333, 0.432], ["C", 0.0, 0.0, 0.432], ["C", 0.1667, 0.3333, 0.432], ["C", 0.3333, 0.6667, 0.432], ["C", 0.3333, 0.1667, 0.432], ["C", 0.5, 0.5, 0.432], ["C", 0.6667, 0.8333, 0.432], ["C", 0.5, 1.0, 0.432], ["C", 0.6667, 0.3333, 0.432], ["C", 0.8333, 0.6667, 0.432], ["C", 0.8333, 0.1667, 0.432], ["Si", 1.0, 0.5, 0.3895], ["Si", 0.1667, 0.8333, 0.3895], ["Si", 0.0, 0.0, 0.3895], ["Si", 0.1667, 0.3333, 0.3895], ["Si", 0.3333, 0.6667, 0.3895], ["Si", 0.3333, 0.1667, 0.3895], ["Si", 0.5, 0.5, 0.3895], ["Si", 0.6667, 0.8333, 0.3895], ["Si", 0.5, 1.0, 0.3895], ["Si", 0.6667, 0.3333, 0.3895], ["Si", 0.8333, 0.6667, 0.3895], ["Si", 0.8333, 0.1667, 0.3895], ["C", 0.1667, 0.6667, 0.3753], ["C", 0.3333, 0.0, 0.3753], ["C", 0.1667, 0.1667, 0.3753], ["C", 0.3333, 0.5, 0.3753], ["C", 0.5, 0.8333, 0.3753], ["C", 0.5, 0.3333, 0.3753], ["C", 0.6667, 0.6667, 0.3753], ["C", 0.8333, 0.0, 0.3753], ["C", 0.6667, 0.1667, 0.3753], ["C", 0.8333, 0.5, 0.3753], ["C", 0.0, 0.8333, 0.3753], ["C", 0.0, 0.3333, 0.3753], ["H", 0.1667, 0.6667, 0.3513], ["H", 0.3333, 0.0, 0.3513], ["H", 0.1667, 0.1667, 0.3513], ["H", 0.3333, 0.5, 0.3513], ["H", 0.5, 0.8333, 0.3513], ["H", 0.5, 0.3333, 0.3513], ["H", 0.6667, 0.6667, 0.3513], ["H", 0.8333, 0.0, 0.3513], ["H", 0.6667, 0.1667, 0.3513], ["H", 0.8333, 0.5, 0.3513], ["H", 0.0, 0.8333, 0.3513], ["H", 0.0, 0.3333, 0.3513], ["Si", 0.9981, 0.5031, 0.0004], ["Si", 0.1627, 0.8386, 0.0016], ["Si", 0.9987, 0.002, 0.998], ["Si", 0.1679, 0.3341, 0.9973], ["Si", 0.3291, 0.6745, 0.002], ["Si", 0.3317, 0.1706, 0.998], ["Si", 0.5036, 0.5039, 0.0013], ["Si", 0.6633, 0.8358, 0.9994], ["Si", 0.4995, 0.011, 0.0003], ["Si", 0.6653, 0.3369, 0.0002], ["Si", 0.8333, 0.6698, 0.0004], ["Si", 0.8258, 0.1696, 0.9979], ["C", 0.1632, 0.6705, 0.0154], ["C", 0.3307, 0.0037, 0.0138], ["C", 0.1647, 0.169, 0.0131], ["C", 0.3327, 0.5054, 0.0129], ["C", 0.498, 0.8393, 0.0135], ["C", 0.4978, 0.3349, 0.0144], ["C", 0.6674, 0.672, 0.0145], ["C", 0.831, 0.0037, 0.0122], ["C", 0.666, 0.1712, 0.0151], ["C", 0.8329, 0.5026, 0.0145], ["C", 0.9978, 0.8372, 0.0145], ["C", 0.9988, 0.3341, 0.0116], ["Si", 0.1658, 0.6672, 0.0573], ["Si", 0.3329, 0.0011, 0.0564], ["Si", 0.1663, 0.1671, 0.0557], ["Si", 0.3328, 0.5004, 0.0562], ["Si", 0.5, 0.8346, 0.0565], ["Si", 0.4994, 0.3331, 0.0565], ["Si", 0.6671, 0.6679, 0.0567], ["Si", 0.8332, 0.0009, 0.0556], ["Si", 0.6669, 0.1675, 0.0568], ["Si", 0.8333, 0.5002, 0.0566], ["Si", 0.9997, 0.8343, 0.0567], ["Si", 0.9995, 0.3327, 0.0556], ["C", 0.1667, 0.5, 0.0706], ["C", 0.3333, 0.8333, 0.0706], ["C", 0.1667, 1.0, 0.0706], ["C", 0.3333, 0.3333, 0.0706], ["C", 0.5, 0.6667, 0.0706], ["C", 0.5, 0.1667, 0.0706], ["C", 0.6667, 0.5, 0.0706], ["C", 0.8333, 0.8333, 0.0706], ["C", 0.6667, 1.0, 0.0706], ["C", 0.8333, 0.3333, 0.0706], ["C", 0.0, 0.6667, 0.0706], ["C", 0.0, 0.1667, 0.0706], ["Si", 0.1667, 0.5, 0.1132], ["Si", 0.3333, 0.8333, 0.1132], ["Si", 0.1667, 1.0, 0.1132], ["Si", 0.3333, 0.3333, 0.1132], ["Si", 0.5, 0.6667, 0.1132], ["Si", 0.5, 0.1667, 0.1132], ["Si", 0.6667, 0.5, 0.1132], ["Si", 0.8333, 0.8333, 0.1132], ["Si", 0.6667, 1.0, 0.1132], ["Si", 0.8333, 0.3333, 0.1132], ["Si", 0.0, 0.6667, 0.1132], ["Si", 0.0, 0.1667, 0.1132], ["C", 0.1667, 0.6667, 0.1273], ["C", 0.3333, 0.0, 0.1273], ["C", 0.1667, 0.1667, 0.1273], ["C", 0.3333, 0.5, 0.1273], ["C", 0.5, 0.8333, 0.1273], ["C", 0.5, 0.3333, 0.1273], ["C", 0.6667, 0.6667, 0.1273], ["C", 0.8333, 0.0, 0.1273], ["C", 0.6667, 0.1667, 0.1273], ["C", 0.8333, 0.5, 0.1273], ["C", 0.0, 0.8333, 0.1273], ["C", 0.0, 0.3333, 0.1273], ["Si", 0.1667, 0.6667, 0.1697], ["Si", 0.3333, 0.0, 0.1697], ["Si", 0.1667, 0.1667, 0.1697], ["Si", 0.3333, 0.5, 0.1697], ["Si", 0.5, 0.8333, 0.1697], ["Si", 0.5, 0.3333, 0.1697], ["Si", 0.6667, 0.6667, 0.1697], ["Si", 0.8333, 0.0, 0.1697], ["Si", 0.6667, 0.1667, 0.1697], ["Si", 0.8333, 0.5, 0.1697], ["Si", 0.0, 0.8333, 0.1697], ["Si", 0.0, 0.3333, 0.1697], ["C", 1.0, 0.5, 0.1838], ["C", 0.1667, 0.8333, 0.1838], ["C", 0.0, 0.0, 0.1838], ["C", 0.1667, 0.3333, 0.1838], ["C", 0.3333, 0.6667, 0.1838], ["C", 0.3333, 0.1667, 0.1838], ["C", 0.5, 0.5, 0.1838], ["C", 0.6667, 0.8333, 0.1838], ["C", 0.5, 1.0, 0.1838], ["C", 0.6667, 0.3333, 0.1838], ["C", 0.8333, 0.6667, 0.1838], ["C", 0.8333, 0.1667, 0.1838], ["Si", 1.0, 0.5, 0.2263], ["Si", 0.1667, 0.8333, 0.2263], ["Si", 0.0, 0.0, 0.2263], ["Si", 0.1667, 0.3333, 0.2263], ["Si", 0.3333, 0.6667, 0.2263], ["Si", 0.3333, 0.1667, 0.2263], ["Si", 0.5, 0.5, 0.2263], ["Si", 0.6667, 0.8333, 0.2263], ["Si", 0.5, 1.0, 0.2263], ["Si", 0.6667, 0.3333, 0.2263], ["Si", 0.8333, 0.6667, 0.2263], ["Si", 0.8333, 0.1667, 0.2263], ["C", 0.1667, 0.6667, 0.2405], ["C", 0.3333, 0.0, 0.2405], ["C", 0.1667, 0.1667, 0.2405], ["C", 0.3333, 0.5, 0.2405], ["C", 0.5, 0.8333, 0.2405], ["C", 0.5, 0.3333, 0.2405], ["C", 0.6667, 0.6667, 0.2405], ["C", 0.8333, 0.0, 0.2405], ["C", 0.6667, 0.1667, 0.2405], ["C", 0.8333, 0.5, 0.2405], ["C", 0.0, 0.8333, 0.2405], ["C", 0.0, 0.3333, 0.2405], ["H", 0.1667, 0.6667, 0.2645], ["H", 0.3333, 0.0, 0.2645], ["H", 0.1667, 0.1667, 0.2645], ["H", 0.3333, 0.5, 0.2645], ["H", 0.5, 0.8333, 0.2645], ["H", 0.5, 0.3333, 0.2645], ["H", 0.6667, 0.6667, 0.2645], ["H", 0.8333, 0.0, 0.2645], ["H", 0.6667, 0.1667, 0.2645], ["H", 0.8333, 0.5, 0.2645], ["H", 0.0, 0.8333, 0.2645], ["H", 0.0, 0.3333, 0.2645], ["O", 0.9481, 0.7594, 0.7625], ["Tm", 0.3124, 0.4573, 0.6866], ["O", 0.8604, 0.1924, 0.6528], ["Tm", 0.5156, 0.8514, 0.6878], ["O", 0.5506, 0.4752, 0.7556], ["Si", 0.999, 0.3229, 0.6708], ["O", 0.073, 0.0512, 0.8964], ["O", 0.4305, 0.9819, 0.7066], ["O", 0.668, 0.338, 0.9641], ["O", 0.1557, 0.6889, 0.9147], ["O", 0.1585, 0.0334, 0.7026], ["O", 0.1027, 0.7381, 0.7149], ["Tm", 0.5225, 0.1894, 0.6833], ["O", 0.576, 0.0951, 0.859], ["O", 0.3154, 0.1388, 0.6528], ["O", 0.401, 0.155, 0.8924], ["Tm", 0.4226, 0.5669, 0.873], ["Tm", 0.9871, 0.6293, 0.6763], ["O", 0.5037, 0.7393, 0.9047], ["O", 0.6266, 0.7637, 0.78], ["O", 0.1538, 0.8203, 0.9637], ["O", 0.8362, 0.9605, 0.8526], ["O", 0.2108, 0.4602, 0.9006], ["O", 0.2019, 0.4463, 0.8459], ["O", 0.8266, 0.6124, 0.7122], ["Tm", 0.3689, 0.7998, 0.8122], ["O", 0.2029, 0.0482, 0.841], ["O", 0.5186, 0.7727, 0.8407], ["Si", 0.0154, 0.6326, 0.8919], ["O", 0.0105, 0.4997, 0.8724], ["O", 0.4858, 0.5027, 0.6514], ["O", 0.4834, 0.37, 0.6976], ["O", 0.5151, 0.9315, 0.7768], ["O", 0.7599, 0.5514, 0.814], ["Si", 0.0313, 0.4373, 0.7321], ["O", 0.6579, 0.926, 0.7289], ["O", 0.6408, 0.3675, 0.8655], ["O", 0.1893, 0.3426, 0.9607], ["Tm", 0.6539, 0.6158, 0.6844], ["O", 0.0708, 0.267, 0.6969], ["Si", 0.656, 0.9182, 0.7646], ["Tm", 0.9356, 0.8303, 0.9285], ["O", 0.8335, 0.6644, 0.6515], ["O", 0.9966, 0.8224, 0.8182], ["O", 0.0755, 0.0364, 0.7773], ["O", 0.0057, 0.474, 0.649], ["Tm", 0.356, 0.5277, 0.9401], ["O", 0.7106, 0.7183, 0.9199], ["Tm", 0.7096, 0.4187, 0.7734], ["Tm", 0.2939, 0.1803, 0.8033], ["Tm", 0.6665, 0.4926, 0.9328], ["O", 0.5092, 0.0396, 0.9641], ["O", 0.8078, 0.0455, 0.7808], ["Tm", 0.731, 0.7571, 0.8221], ["O", 0.232, 0.8119, 0.8414], ["O", 0.814, 0.9671, 0.9076], ["O", 0.3304, 0.1682, 0.962], ["Si", 0.0684, 0.8845, 0.7846], ["O", 0.9468, 0.5152, 0.7507], ["O", 0.798, 0.1694, 0.961], ["O", 0.0221, 0.5281, 0.9634], ["O", 0.9512, 0.4102, 0.6987], ["Si", 0.622, 0.4358, 0.8346], ["O", 0.8343, 0.6665, 0.9642], ["O", 0.0327, 0.7822, 0.8755], ["O", 0.3344, 0.1799, 0.7538], ["O", 0.9971, 0.9887, 0.9618], ["O", 0.5243, 0.3101, 0.8101], ["Si", 0.1765, 0.4263, 0.8092], ["O", 0.2687, 0.3613, 0.7942], ["Si", 0.454, 0.3317, 0.7344], ["O", 0.673, 0.3397, 0.6526], ["O", 0.9767, 0.2263, 0.8762], ["Si", 0.1266, 0.8767, 0.8457], ["Si", 0.9629, 0.6676, 0.7355], ["O", 0.3059, 0.6823, 0.9632], ["Tm", 0.2756, 0.2011, 0.9199], ["O", 0.4898, 0.6441, 0.7086], ["Si", 0.5613, 0.2046, 0.882], ["Si", 0.9382, 0.0562, 0.8818], ["Tm", 0.4218, 0.0328, 0.7498], ["Si", 0.1596, 0.0058, 0.668], ["O", 0.875, 0.5914, 0.9109], ["O", 0.6445, 0.8324, 0.9628], ["O", 0.0229, 0.0043, 0.6514], ["Tm", 0.6265, 0.9442, 0.8721], ["O", 0.6592, 0.2345, 0.9133], ["O", 0.1512, 0.352, 0.6491], ["O", 0.1534, 0.8529, 0.6536], ["O", 0.4396, 0.4315, 0.9081], ["O", 0.7495, 0.2542, 0.7837], ["O", 0.9784, 0.2835, 0.7508], ["Si", 0.8773, 0.2213, 0.782], ["Tm", 0.4028, 0.5668, 0.7557], ["O", 0.5202, 0.0132, 0.6527], ["O", 0.6608, 0.8145, 0.6556], ["Si", 0.1556, 0.6784, 0.9508], ["O", 0.5656, 0.55, 0.8427], ["O", 0.3067, 0.3641, 0.7312], ["Tm", 0.115, 0.1581, 0.7342], ["O", 0.253, 0.5869, 0.7937], ["O", 0.0031, 0.3125, 0.8071], ["O", 0.5734, 0.2607, 0.7342], ["O", 0.2033, 0.5351, 0.7288], ["Si", 0.087, 0.4006, 0.8757], ["O", 0.6142, 0.9824, 0.9208], ["Si", 0.6489, 0.1263, 0.9416], ["O", 0.2332, 0.9111, 0.782], ["O", 0.5146, 0.5101, 0.9648], ["O", 0.3377, 0.6687, 0.6559], ["Si", 0.6556, 0.8398, 0.9263]]}, "structure_after_r2scan": {"lattice_angstrom": [[9.228, 5.328, 0.0], [-9.228, 5.328, 0.0], [0.0, 0.0, 44.504]], "sites_fractional": [["Si", 0.003, 0.4939, 0.6119], ["Si", 0.1676, 0.8374, 0.6151], ["Si", 0.0017, 0.0007, 0.6149], ["Si", 0.1671, 0.3349, 0.6128], ["Si", 0.3373, 0.6668, 0.6194], ["Si", 0.3347, 0.165, 0.6149], ["Si", 0.4991, 0.4989, 0.6156], ["Si", 0.6678, 0.8289, 0.6186], ["Si", 0.5057, 0.9995, 0.6166], ["Si", 0.6707, 0.3342, 0.6168], ["Si", 0.834, 0.6653, 0.6154], ["Si", 0.8367, 0.1676, 0.6156], ["C", 0.1699, 0.6694, 0.6033], ["C", 0.3366, 0.9996, 0.6019], ["C", 0.1693, 0.1673, 0.6012], ["C", 0.3345, 0.5019, 0.6016], ["C", 0.5023, 0.8315, 0.6031], ["C", 0.5012, 0.3319, 0.6024], ["C", 0.6677, 0.6649, 0.602], ["C", 0.8335, 0.9983, 0.6031], ["C", 0.6699, 0.1673, 0.6021], ["C", 0.8363, 0.4996, 0.6014], ["C", 0.0003, 0.8334, 0.6012], ["C", 0.0001, 0.3289, 0.5988], ["Si", 0.1682, 0.6681, 0.5596], ["Si", 0.3341, 0.9997, 0.5592], ["Si", 0.1673, 0.1669, 0.5588], ["Si", 0.334, 0.5013, 0.5593], ["Si", 0.5004, 0.8324, 0.5602], ["Si", 0.5, 0.3328, 0.5595], ["Si", 0.6667, 0.6667, 0.5596], ["Si", 0.8326, 0.9992, 0.5598], ["Si", 0.6673, 0.1667, 0.5596], ["Si", 0.8331, 0.4996, 0.559], ["Si", 0.9996, 0.833, 0.559], ["Si", 0.9993, 0.3319, 0.5577], ["C", 0.1667, 0.5, 0.5452], ["C", 0.3333, 0.8333, 0.5452], ["C", 0.1667, 1.0, 0.5452], ["C", 0.3333, 0.3333, 0.5452], ["C", 0.5, 0.6667, 0.5452], ["C", 0.5, 0.1667, 0.5452], ["C", 0.6667, 0.5, 0.5452], ["C", 0.8333, 0.8333, 0.5452], ["C", 0.6667, 1.0, 0.5452], ["C", 0.8333, 0.3333, 0.5452], ["C", 0.0, 0.6667, 0.5452], ["C", 0.0, 0.1667, 0.5452], ["Si", 0.1667, 0.5, 0.5026], ["Si", 0.3333, 0.8333, 0.5026], ["Si", 0.1667, 1.0, 0.5026], ["Si", 0.3333, 0.3333, 0.5026], ["Si", 0.5, 0.6667, 0.5026], ["Si", 0.5, 0.1667, 0.5026], ["Si", 0.6667, 0.5, 0.5026], ["Si", 0.8333, 0.8333, 0.5026], ["Si", 0.6667, 1.0, 0.5026], ["Si", 0.8333, 0.3333, 0.5026], ["Si", 0.0, 0.6667, 0.5026], ["Si", 0.0, 0.1667, 0.5026], ["C", 0.1667, 0.6667, 0.4884], ["C", 0.3333, 0.0, 0.4884], ["C", 0.1667, 0.1667, 0.4884], ["C", 0.3333, 0.5, 0.4884], ["C", 0.5, 0.8333, 0.4884], ["C", 0.5, 0.3333, 0.4884], ["C", 0.6667, 0.6667, 0.4884], ["C", 0.8333, 0.0, 0.4884], ["C", 0.6667, 0.1667, 0.4884], ["C", 0.8333, 0.5, 0.4884], ["C", 0.0, 0.8333, 0.4884], ["C", 0.0, 0.3333, 0.4884], ["Si", 0.1667, 0.6667, 0.446], ["Si", 0.3333, 0.0, 0.446], ["Si", 0.1667, 0.1667, 0.446], ["Si", 0.3333, 0.5, 0.446], ["Si", 0.5, 0.8333, 0.446], ["Si", 0.5, 0.3333, 0.446], ["Si", 0.6667, 0.6667, 0.446], ["Si", 0.8333, 0.0, 0.446], ["Si", 0.6667, 0.1667, 0.446], ["Si", 0.8333, 0.5, 0.446], ["Si", 0.0, 0.8333, 0.446], ["Si", 0.0, 0.3333, 0.446], ["C", 1.0, 0.5, 0.432], ["C", 0.1667, 0.8333, 0.432], ["C", 0.0, 0.0, 0.432], ["C", 0.1667, 0.3333, 0.432], ["C", 0.3333, 0.6667, 0.432], ["C", 0.3333, 0.1667, 0.432], ["C", 0.5, 0.5, 0.432], ["C", 0.6667, 0.8333, 0.432], ["C", 0.5, 1.0, 0.432], ["C", 0.6667, 0.3333, 0.432], ["C", 0.8333, 0.6667, 0.432], ["C", 0.8333, 0.1667, 0.432], ["Si", 1.0, 0.5, 0.3895], ["Si", 0.1667, 0.8333, 0.3895], ["Si", 0.0, 0.0, 0.3895], ["Si", 0.1667, 0.3333, 0.3895], ["Si", 0.3333, 0.6667, 0.3895], ["Si", 0.3333, 0.1667, 0.3895], ["Si", 0.5, 0.5, 0.3895], ["Si", 0.6667, 0.8333, 0.3895], ["Si", 0.5, 1.0, 0.3895], ["Si", 0.6667, 0.3333, 0.3895], ["Si", 0.8333, 0.6667, 0.3895], ["Si", 0.8333, 0.1667, 0.3895], ["C", 0.1667, 0.6667, 0.3753], ["C", 0.3333, 0.0, 0.3753], ["C", 0.1667, 0.1667, 0.3753], ["C", 0.3333, 0.5, 0.3753], ["C", 0.5, 0.8333, 0.3753], ["C", 0.5, 0.3333, 0.3753], ["C", 0.6667, 0.6667, 0.3753], ["C", 0.8333, 0.0, 0.3753], ["C", 0.6667, 0.1667, 0.3753], ["C", 0.8333, 0.5, 0.3753], ["C", 0.0, 0.8333, 0.3753], ["C", 0.0, 0.3333, 0.3753], ["H", 0.1667, 0.6667, 0.3513], ["H", 0.3333, 0.0, 0.3513], ["H", 0.1667, 0.1667, 0.3513], ["H", 0.3333, 0.5, 0.3513], ["H", 0.5, 0.8333, 0.3513], ["H", 0.5, 0.3333, 0.3513], ["H", 0.6667, 0.6667, 0.3513], ["H", 0.8333, 0.0, 0.3513], ["H", 0.6667, 0.1667, 0.3513], ["H", 0.8333, 0.5, 0.3513], ["H", 0.0, 0.8333, 0.3513], ["H", 0.0, 0.3333, 0.3513], ["Si", 0.9962, 0.4978, 0.0019], ["Si", 0.1624, 0.833, 0.0014], ["Si", 0.9994, 0.9986, 0.9981], ["Si", 0.1649, 0.3301, 0.9984], ["Si", 0.331, 0.6693, 0.0029], ["Si", 0.3308, 0.1682, 0.9979], ["Si", 0.5025, 0.5012, 0.0012], ["Si", 0.6653, 0.832, 0.998], ["Si", 0.4989, 0.0074, 0.0006], ["Si", 0.665, 0.335, 0.0008], ["Si", 0.8317, 0.6648, 0.0012], ["Si", 0.8243, 0.1639, 0.9984], ["C", 0.1641, 0.6672, 0.0156], ["C", 0.3294, 0.0, 0.0134], ["C", 0.1643, 0.1656, 0.0133], ["C", 0.3321, 0.501, 0.0136], ["C", 0.5002, 0.8367, 0.013], ["C", 0.4968, 0.3324, 0.0144], ["C", 0.6665, 0.6689, 0.0145], ["C", 0.8312, 0.9997, 0.0119], ["C", 0.6653, 0.1683, 0.0152], ["C", 0.8325, 0.4996, 0.0153], ["C", 0.9982, 0.8333, 0.0144], ["C", 0.9961, 0.3293, 0.0125], ["Si", 0.1659, 0.6669, 0.0575], ["Si", 0.3324, 0.0004, 0.0563], ["Si", 0.1662, 0.1663, 0.0558], ["Si", 0.333, 0.4996, 0.0565], ["Si", 0.5009, 0.8343, 0.0563], ["Si", 0.499, 0.3326, 0.0564], ["Si", 0.6669, 0.6676, 0.0566], ["Si", 0.833, 0.9999, 0.0554], ["Si", 0.6668, 0.1672, 0.0568], ["Si", 0.833, 0.4997, 0.057], ["Si", 0.9999, 0.8336, 0.0566], ["Si", 0.9987, 0.3314, 0.0559], ["C", 0.1667, 0.5, 0.0706], ["C", 0.3333, 0.8333, 0.0706], ["C", 0.1667, 1.0, 0.0706], ["C", 0.3333, 0.3333, 0.0706], ["C", 0.5, 0.6667, 0.0706], ["C", 0.5, 0.1667, 0.0706], ["C", 0.6667, 0.5, 0.0706], ["C", 0.8333, 0.8333, 0.0706], ["C", 0.6667, 1.0, 0.0706], ["C", 0.8333, 0.3333, 0.0706], ["C", 0.0, 0.6667, 0.0706], ["C", 0.0, 0.1667, 0.0706], ["Si", 0.1667, 0.5, 0.1132], ["Si", 0.3333, 0.8333, 0.1132], ["Si", 0.1667, 1.0, 0.1132], ["Si", 0.3333, 0.3333, 0.1132], ["Si", 0.5, 0.6667, 0.1132], ["Si", 0.5, 0.1667, 0.1132], ["Si", 0.6667, 0.5, 0.1132], ["Si", 0.8333, 0.8333, 0.1132], ["Si", 0.6667, 1.0, 0.1132], ["Si", 0.8333, 0.3333, 0.1132], ["Si", 0.0, 0.6667, 0.1132], ["Si", 0.0, 0.1667, 0.1132], ["C", 0.1667, 0.6667, 0.1273], ["C", 0.3333, 0.0, 0.1273], ["C", 0.1667, 0.1667, 0.1273], ["C", 0.3333, 0.5, 0.1273], ["C", 0.5, 0.8333, 0.1273], ["C", 0.5, 0.3333, 0.1273], ["C", 0.6667, 0.6667, 0.1273], ["C", 0.8333, 0.0, 0.1273], ["C", 0.6667, 0.1667, 0.1273], ["C", 0.8333, 0.5, 0.1273], ["C", 0.0, 0.8333, 0.1273], ["C", 0.0, 0.3333, 0.1273], ["Si", 0.1667, 0.6667, 0.1697], ["Si", 0.3333, 0.0, 0.1697], ["Si", 0.1667, 0.1667, 0.1697], ["Si", 0.3333, 0.5, 0.1697], ["Si", 0.5, 0.8333, 0.1697], ["Si", 0.5, 0.3333, 0.1697], ["Si", 0.6667, 0.6667, 0.1697], ["Si", 0.8333, 0.0, 0.1697], ["Si", 0.6667, 0.1667, 0.1697], ["Si", 0.8333, 0.5, 0.1697], ["Si", 0.0, 0.8333, 0.1697], ["Si", 0.0, 0.3333, 0.1697], ["C", 1.0, 0.5, 0.1838], ["C", 0.1667, 0.8333, 0.1838], ["C", 0.0, 0.0, 0.1838], ["C", 0.1667, 0.3333, 0.1838], ["C", 0.3333, 0.6667, 0.1838], ["C", 0.3333, 0.1667, 0.1838], ["C", 0.5, 0.5, 0.1838], ["C", 0.6667, 0.8333, 0.1838], ["C", 0.5, 1.0, 0.1838], ["C", 0.6667, 0.3333, 0.1838], ["C", 0.8333, 0.6667, 0.1838], ["C", 0.8333, 0.1667, 0.1838], ["Si", 1.0, 0.5, 0.2263], ["Si", 0.1667, 0.8333, 0.2263], ["Si", 0.0, 0.0, 0.2263], ["Si", 0.1667, 0.3333, 0.2263], ["Si", 0.3333, 0.6667, 0.2263], ["Si", 0.3333, 0.1667, 0.2263], ["Si", 0.5, 0.5, 0.2263], ["Si", 0.6667, 0.8333, 0.2263], ["Si", 0.5, 1.0, 0.2263], ["Si", 0.6667, 0.3333, 0.2263], ["Si", 0.8333, 0.6667, 0.2263], ["Si", 0.8333, 0.1667, 0.2263], ["C", 0.1667, 0.6667, 0.2405], ["C", 0.3333, 0.0, 0.2405], ["C", 0.1667, 0.1667, 0.2405], ["C", 0.3333, 0.5, 0.2405], ["C", 0.5, 0.8333, 0.2405], ["C", 0.5, 0.3333, 0.2405], ["C", 0.6667, 0.6667, 0.2405], ["C", 0.8333, 0.0, 0.2405], ["C", 0.6667, 0.1667, 0.2405], ["C", 0.8333, 0.5, 0.2405], ["C", 0.0, 0.8333, 0.2405], ["C", 0.0, 0.3333, 0.2405], ["H", 0.1667, 0.6667, 0.2645], ["H", 0.3333, 0.0, 0.2645], ["H", 0.1667, 0.1667, 0.2645], ["H", 0.3333, 0.5, 0.2645], ["H", 0.5, 0.8333, 0.2645], ["H", 0.5, 0.3333, 0.2645], ["H", 0.6667, 0.6667, 0.2645], ["H", 0.8333, 0.0, 0.2645], ["H", 0.6667, 0.1667, 0.2645], ["H", 0.8333, 0.5, 0.2645], ["H", 0.0, 0.8333, 0.2645], ["H", 0.0, 0.3333, 0.2645], ["O", 0.9854, 0.7192, 0.7656], ["Tm", 0.317, 0.4417, 0.687], ["O", 0.861, 0.1878, 0.6527], ["Tm", 0.5255, 0.8409, 0.6873], ["O", 0.5596, 0.4608, 0.7574], ["Si", 0.0003, 0.3229, 0.6693], ["O", 0.0417, 0.0104, 0.8983], ["O", 0.4741, 0.9899, 0.7106], ["O", 0.6695, 0.3428, 0.965], ["O", 0.1665, 0.646, 0.9165], ["O", 0.1602, 0.0292, 0.703], ["O", 0.1238, 0.7188, 0.7143], ["Tm", 0.5278, 0.1791, 0.6834], ["O", 0.592, 0.0961, 0.8602], ["O", 0.3173, 0.1399, 0.6533], ["O", 0.4076, 0.1402, 0.8941], ["Tm", 0.4178, 0.5279, 0.8724], ["Tm", 0.0014, 0.6307, 0.6756], ["O", 0.4916, 0.7017, 0.906], ["O", 0.65, 0.7368, 0.7773], ["O", 0.1518, 0.8058, 0.9626], ["O", 0.8763, 0.9075, 0.8461], ["O", 0.203, 0.3885, 0.8985], ["O", 0.1964, 0.4154, 0.844], ["O", 0.8457, 0.5986, 0.7144], ["Tm", 0.371, 0.7639, 0.8089], ["O", 0.2284, 0.0142, 0.8433], ["O", 0.5236, 0.7433, 0.8398], ["Si", 0.0246, 0.5975, 0.894], ["O", 0.011, 0.4583, 0.8753], ["O", 0.4915, 0.4977, 0.6519], ["O", 0.4874, 0.3591, 0.6984], ["O", 0.5338, 0.891, 0.7765], ["O", 0.7662, 0.5356, 0.8152], ["Si", 0.0452, 0.3963, 0.7267], ["O", 0.6833, 0.9092, 0.7279], ["O", 0.6471, 0.3605, 0.8671], ["O", 0.1794, 0.3373, 0.962], ["Tm", 0.6607, 0.5898, 0.6856], ["O", 0.0755, 0.2832, 0.6991], ["Si", 0.6798, 0.8915, 0.7633], ["Tm", 0.9548, 0.8162, 0.931], ["O", 0.8383, 0.6614, 0.6524], ["O", 0.0835, 0.7617, 0.8186], ["O", 0.1039, 0.9874, 0.7809], ["O", 0.0135, 0.4721, 0.6483], ["Tm", 0.3456, 0.5097, 0.9391], ["O", 0.733, 0.7222, 0.918], ["Tm", 0.7336, 0.4145, 0.7718], ["Tm", 0.309, 0.1476, 0.8054], ["Tm", 0.6693, 0.4887, 0.9335], ["O", 0.5062, 0.0371, 0.9645], ["O", 0.825, 0.0238, 0.7806], ["Tm", 0.7135, 0.7257, 0.823], ["O", 0.316, 0.8192, 0.8509], ["O", 0.7607, 0.9393, 0.8936], ["O", 0.3273, 0.1682, 0.9616], ["Si", 0.1149, 0.8431, 0.7861], ["O", 0.9652, 0.4799, 0.7493], ["O", 0.7924, 0.1534, 0.9613], ["O", 0.0194, 0.5171, 0.965], ["O", 0.9489, 0.4022, 0.697], ["Si", 0.6272, 0.411, 0.8338], ["O", 0.8313, 0.6577, 0.965], ["O", 0.0725, 0.7515, 0.8764], ["O", 0.3565, 0.1621, 0.7548], ["O", 0.0024, 0.9823, 0.962], ["O", 0.5453, 0.281, 0.8092], ["Si", 0.1658, 0.3851, 0.8075], ["O", 0.223, 0.2824, 0.7946], ["Si", 0.4654, 0.3187, 0.7356], ["O", 0.6735, 0.3392, 0.6531], ["O", 0.9692, 0.181, 0.8689], ["Si", 0.178, 0.8481, 0.8489], ["Si", 0.9881, 0.6356, 0.7356], ["O", 0.309, 0.6708, 0.9646], ["Tm", 0.2677, 0.1845, 0.9187], ["O", 0.5002, 0.6311, 0.7078], ["Si", 0.5718, 0.1986, 0.8836], ["Si", 0.9178, 0.0067, 0.876], ["Tm", 0.4944, 0.0521, 0.7542], ["Si", 0.161, 0.007, 0.668], ["O", 0.8891, 0.5775, 0.9123], ["O", 0.6573, 0.8258, 0.9609], ["O", 0.0252, 0.0069, 0.6517], ["Tm", 0.5295, 0.8928, 0.875], ["O", 0.6644, 0.2198, 0.915], ["O", 0.1509, 0.3401, 0.6496], ["O", 0.1565, 0.8553, 0.6538], ["O", 0.4475, 0.4149, 0.909], ["O", 0.7363, 0.2122, 0.7756], ["O", 0.989, 0.2511, 0.7497], ["Si", 0.8774, 0.1969, 0.779], ["Tm", 0.4199, 0.5595, 0.7532], ["O", 0.5139, 0.0049, 0.6531], ["O", 0.6666, 0.8172, 0.6551], ["Si", 0.1576, 0.661, 0.9524], ["O", 0.541, 0.5002, 0.8394], ["O", 0.3149, 0.3444, 0.7333], ["Tm", 0.1339, 0.1338, 0.7421], ["O", 0.2666, 0.5457, 0.7923], ["O", 0.9888, 0.304, 0.805], ["O", 0.5983, 0.2695, 0.7333], ["O", 0.2174, 0.5168, 0.7274], ["Si", 0.0794, 0.351, 0.8735], ["O", 0.591, 0.9516, 0.9227], ["Si", 0.6442, 0.1036, 0.9417], ["O", 0.2892, 0.8974, 0.7821], ["O", 0.5116, 0.5102, 0.9645], ["O", 0.3409, 0.664, 0.6562], ["Si", 0.6555, 0.8237, 0.9233]]}, "definitions": "The barrier for holes is the channel's valence edge less the insulator's, and that for electrons is the insulator's conduction edge less the channel's. By our own rule, the glass's valence edge passes over one filled level for every 20 anions, which in oxides usually puts it 0.2 to 0.7 eV under the highest, and with nitrogen can put it further. Its conduction edge passes over up to as many empty levels that are spread over fewer than ten atoms.", "run_times": ["r²SCAN and HSE06 on the channel's crystal in our DFT code (8 atoms): 8 s on 16 vCPUs (Intel Xeon).", "melt, quench and vibrations of the glass with PET-MAD, 6 runs (110 atoms): 1,064 to 2,421 s each on 4 vCPUs (AMD EPYC, Intel Xeon).", "r²SCAN relaxation of the glass in our DFT code, 6 runs (110 atoms): 230 to 1,278 s each on 16 vCPUs (AMD EPYC, Intel Xeon).", "levels of the glass in our DFT code, once with HSE06 and twice with dielectric-dependent PBE0, 6 runs (110 atoms): 222 to 451 s each on 16 vCPUs (AMD EPYC, Intel Xeon).", "melt and quench of the insulator on the channel with PET-MAD, 10 runs (279 atoms): 735 to 2,079 s each on 16 vCPUs (AMD EPYC, Intel Xeon).", "r²SCAN relaxation of the stack in our DFT code, 10 runs (375 atoms): 223 to 399 s each on 16 vCPUs (AMD EPYC, Intel Xeon)."]}